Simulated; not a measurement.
{"formula": "BiTi4S8", "space_group": "F-43m", "property": "relaxed structure and formation energy", "method": {"name": "r²SCAN", "program": "our DFT code", "known_error": "On compounds other than oxides and halides in our tests, it missed measured formation enthalpies by 0.06 eV per atom and volumes by 1.6% on average. Its competing phases and elements may have used any of our builds. Put on one zero, their energies agreed within 0.13 meV per atom in nine of ten, but about one magnetic run in fifty ended in another state."}, "notes": ["A learned potential took the relaxation's first steps, and DFT finished it. No distortion of lower symmetry was looked for, except any that an order of spins or orbitals brings, so the crystal may be unstable against one.", "The values with spin–orbit coupling rest on a further run, with no atom moved and the spins started along c. All the others leave it out. In our tests on six compounds, our DFT code and VASP differed by 0.01 eV per atom on average in the coupling's effect on the formation energy.", "The hull is built from a list of measured and predicted phases of these elements, in the same method. Most of those were relaxed by a learned potential and then loosely by DFT, which in a few left the potential's cell as it was.", "In our tests the cohesive energies of 22 transition metals missed by 0.4 eV per atom on average, and a compound carries its elements' errors in proportion.", "Without spin–orbit coupling, which lowers free atoms of Tl, Pb, Bi and Po, the cohesive energy is too high.", "A label such as S1 counts that element's sites, in the structure's order.", "Our list of phases has no other structure of this formula, so none was compared.", "Without a U, r²SCAN can turn an insulating sulfide or selenide with moments into a metal, as r²SCAN did GaV₄S₈ in our tests, though most such metals had no gap in HSE06 either.", "r²SCAN can give a metal moments that are too large, or that the real one lacks, and can choose the wrong order."], "caution": "Some of these results are doubtful; see the notes after them.", "values": {"formation_energy_eV_per_atom": -1.287, "energy_above_hull_meV_per_atom": 95, "cohesive_energy_eV_per_atom": 4.72, "band_gap_eV": 0.0, "states_at_fermi_level_per_eV_per_atom": 0.5, "unenhanced_sommerfeld_coefficient_mJ_per_K2_per_mol_of_atoms": 1.17, "density_g_per_cm3": 3.89, "volume_Å3_per_atom": 21.57, "magnetic_order": "ferromagnetic", "kind_of_order_is_decided_in_this_method": true, "net_moment_μB_per_formula_unit": 3.0, "formation_energy_with_spin_orbit_eV_per_atom": -1.268, "band_gap_with_spin_orbit_eV": 0.0, "states_at_fermi_level_with_spin_orbit_per_eV_per_atom": 0.48, "dimensions_of_bonding": 3, "is_polar": false, "nearest_neighbours_Å": {"Ti–S": 2.4, "Bi–S": 2.61}, "neighbours": {"Bi": "4 S at 2.61 Å [BiS₄ tetrahedron]", "Ti": "6 S (3 at 2.40 and 3 at 2.58 Å) [TiS₆ octahedron, angles 74 to 96°]", "S1": "3 Ti at 2.58 Å and 1 Bi at 2.61 Å", "S2": "3 Ti at 2.40 Å"}, "shortest_distances_of_other_pairs_Å": {"Ti–Ti": 3.28}, "lowest_mixture_of_other_formulas": [{"formula": "TiS2", "space_group": "P-3m1", "share_of_atoms": 0.923, "formation_energy_eV_per_atom": -1.498, "structure_is_from": "the Materials Project"}, {"formula": "Bi", "share_of_atoms": 0.077}], "energy_above_that_mixture_meV_per_atom": 95}, "structure": {"cell": {"a": 10.39}, "sites": [["Bi", "4a", 0, 0, 0], ["Ti", "16e", 0.3884, 0.3884, 0.3884], ["S", "16e", 0.1448, 0.1448, 0.1448], ["S", "16e", 0.6193, 0.6193, 0.6193]], "relaxed_in": "r²SCAN", "before_relaxation": {"source": "a calculated one from the Alexandria database", "space_group": "F-43m", "cell": {"a": 10.424}, "sites": [["Bi", "4a", 0, 0, 0], ["Ti", "16e", 0.3889, 0.3889, 0.3889], ["S", "16e", 0.1455, 0.1455, 0.1455], ["S", "16e", 0.6195, 0.6195, 0.6195]]}}, "notes_on_the_results": {"notes": ["The states at the Fermi level are averaged over about 0.1 eV. Its bands overlap so little that this average may be what gives it most of them, so they and the Sommerfeld coefficient are only rough.", "Through its 4 S, Bi shares corners with 12 Ti. Through its 6 S, Ti shares edges with 6 Ti, and corners with 3 Bi.", "The formation energy is relative to rhombohedral Bi, ω-Ti (lower in r²SCAN than its usual form) and orthorhombic S₈.", "The Ti ions lie on a symmetry axis and, by a rough count from the net moment, may have their d level partly filled, and no run started from a Jahn–Teller distortion that alternates from ion to ion. So r²SCAN could have missed a gap that needs such a distortion, or an order of the orbitals or charges.", "Any gap is under 0.05 eV, as the valence and conduction bands touch or nearly do."]}, "run_times": {"relaxation_and_ground_state": ["The learned potential PET-MAD, first guess at the structure, which DFT may not use (13 atoms): 14 s on 4 vCPUs (Intel Xeon).", "Our DFT code, r²SCAN single point, 4 runs (13 atoms): from 16 s (6×6×6 k-mesh, light settings) to 39 s (7×7×7 k-mesh, spin-polarised) on 4 vCPUs (Intel Xeon), summing to 97 s.", "Our DFT code, r²SCAN single point, 4 runs (spin-polarised): from 9 s (13 atoms, 432 k-points) to 81 s (26 atoms, 108 k-points, light settings) on 16 vCPUs (Intel Xeon), summing to 2.5 min.", "Our DFT code, r²SCAN relaxation (13 atoms, 5×5×5 k-mesh, spin-polarised, 5 steps): 13 s on 16 vCPUs (Intel Xeon).", "Our DFT code, r²SCAN single point, 3 runs (spin-polarised, light settings): from 40 s (13 atoms, 6×6×6 k-mesh) to 45 s (26 atoms, 108 k-points) on 16 vCPUs (Intel Xeon), summing to 2.1 min.", "Our DFT code, r²SCAN single point with band energies, 2 runs (13 atoms, 432 k-points, spin-polarised): 7 s (bands at 15 k-points) and 38 s (bands at 47 k-points) on 16 vCPUs.", "Our DFT code, r²SCAN single point with density of states (13 atoms, 4×4×4 k-mesh, 8×8×8 k-mesh for the density of states, spin-polarised): 13 s on 16 vCPUs (Intel Xeon).", "Our DFT code, r²SCAN+SOC single point with density of states (13 atoms, 4×4×4 k-mesh, 8×8×8 k-mesh for the density of states): 1.7 min on 16 vCPUs (Intel Xeon).", "Together these used 2.1 vCPU-hours."]}}